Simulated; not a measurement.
{"formula": "PtAuGa4", "space_group": "P4/mmm", "property": "Mössbauer parameters", "of": {"nucleus": "197Au"}, "method": {"name": "r²SCAN", "program": "dft", "known_error": "Those of linear gold(I) were 11 to 38% too small, and those of square-planar gold(III) up to 1.9 mm/s off, most of all where the measured one is near zero."}, "notes": ["Spin–orbit coupling is left out, which can move the gradients at and beside Pt and Au. In our tests it moved some heavy elements' by next to nothing, and Bi's in Bi₂Se₃ by over half.", "The line was fitted to shifts from −1.47 to +2.45 mm/s, so one outside that range may be further off."], "values": {"sites": {"Au": {"isomer_shift_mm_per_s": null, "quadrupole_splitting_mm_per_s": -0.38, "Vzz_1e21_V_per_m2": -3.58, "asymmetry": 0, "Vzz_axis": "along c"}}}, "structure": {"cell": {"a": 4.229, "c": 6.063}, "sites": [["Pt", "1a", 0, 0, 0], ["Au", "1d", 0.5, 0.5, 0.5], ["Ga", "4i", 0, 0.5, 0.2392]], "relaxed_in": "r²SCAN", "starting_structure": "a calculated one from the Alexandria database"}, "ground_state": {"method": "r²SCAN", "program": "dft", "energy_above_hull_meV_per_atom": 0, "magnetic_order": "none"}, "notes_on_the_results": {"notes": ["The parameters are for atoms at rest. Velocities are for the γ ray of 77.3 keV. The splitting has the sign of eQVzz, for the ground level's tabulated quadrupole moment Q of +547 mb (Stone, IAEA, INDC(NDS)-0833, 2021).", "At Au the isomer shift comes out as +4.84 mm/s.", "By Löwdin's projections in the DFT code, Au's d orbitals hold 9.50 electrons, and dxy + dx²−y² − (dxz + dyz)/2 − dz² is +0.01, with z along the axis of Vzz. These counts move charge from anions to cations, so they compare only between sites with like neighbours, and to about 0.03 electron. A positive imbalance makes Vzz more positive, but uneven p orbitals, which aren't counted, often outweigh it.", "The isomer shift is against a source in Pt, from the density at the nucleus by a straight line that is fitted to the measured shifts of 12 sites. It misses those by nearly a fifth of their range, so the shift isn't given as a value."]}, "run_times": {"this_property": ["r²SCAN single point with electric field gradients (6 atoms, 3,528 k-points): 57 s on 4 vCPUs (Intel Xeon).", "r²SCAN single point with electric field gradients on a coarser k-mesh as a check (6 atoms, 1,694 k-points): 23 s on 4 vCPUs (Intel Xeon).", "r²SCAN single point (6 atoms, 810 k-points): 14 s on 4 vCPUs (AMD EPYC).", "Together these used 6.3 vCPU-minutes."]}}